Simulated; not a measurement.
{"formula": "Zr6NiAs2", "space_group": "P-62m", "property": "orbital make-up of the electronic states", "method": {"name": "r²SCAN, with Löwdin's projections of the states", "program": "our DFT code", "known_error": "In our tests on 61 crystals, our DFT code and VASP agreed within 0.05 eV on a centre and 1 point on a share nine times in ten, but another choice of orbitals often changes a share by 10 to 60% of itself, and typically moves a centre by 0.1 eV, or by 0.3 for an early metal's d and 0.7 for a metal's p."}, "notes": ["Our DFT code projects the states on free atoms' orbitals, made orthogonal by Löwdin's method, and our own script averages over energy, so counts and shares are approximate.", "A shell's centre is the mean energy of the middle 80% of its filled states, over all its element's atoms, and its marks are the means around their 10% and 90% points. Its count includes its share of the bonds, so a formally empty shell has one too.", "Energies are from the Fermi level, and states are counted down to −12 eV, or −17 for Zr 4d, As 4s and As 4p. A shell may have gaps between its marks, so its centre is a mean and needn't be a level. Weight in a distant band can pull a mark far out, and the centre too.", "Densities of states are of both spins, and are converged to about 5%, except beside narrow peaks and in dips. Those at the Fermi level are averaged over about 0.1 eV, so beside a steep edge they take in its tail.", "The rest of the states lies in shells that aren't named, such as most elements' outer s, or in no orbital, as between the atoms. Most metals' empty p shells aren't projected on, so their neighbours' counts and shares take in part of that weight."], "structure": {"cell": {"a": 7.477, "c": 3.626}, "sites": [["Zr", "3f", 0.4131, 0, 0], ["Zr", "3g", 0.7528, 0, 0.5], ["Ni", "1a", 0, 0, 0], ["As", "2d", "1/3", "2/3", 0.5]], "relaxed_in": "r²SCAN", "starting_structure": "a calculated one from the Alexandria database"}, "values": {"filled_shells": {"Zr 4d": {"electrons_per_atom": 3.1, "centre_eV": -1.74, "lower_mark_eV": -4.5, "upper_mark_eV": -0.3}, "Ni 3d": {"electrons_per_atom": 8.7, "centre_eV": -2.65, "lower_mark_eV": -3.1, "upper_mark_eV": -1.5}, "As 4s": {"electrons_per_atom": 1.5, "centre_eV": -11.62, "lower_mark_eV": -12.1, "upper_mark_eV": -9.9}, "As 4p": {"electrons_per_atom": 3.8, "centre_eV": -3.8, "lower_mark_eV": -5.1, "upper_mark_eV": -1.8}}, "states_at_the_fermi_level_per_eV_per_atom": 0.73, "mean_states_per_eV_per_atom_in_ranges_from_the_fermi_level": {"−1.5 to 0 eV": 0.99, "−0.3 to 0 eV": 0.91, "0 to 0.3 eV": 0.64, "0 to 1.5 eV": 0.63}, "shares_at_the_fermi_level_percent": {"Zr 4d": 80, "Ni 3d": 6, "As 4p": 3, "the rest": 11}, "states_at_the_fermi_level_per_eV_per_atom_of_its_element": {"Zr 4d": 0.87, "Ni 3d": 0.42, "As 4s": 0.01, "As 4p": 0.089}}, "ground_state": {"method": "r²SCAN", "program": "our DFT code", "energy_above_hull_meV_per_atom": 2, "magnetic_order": "none"}, "notes_on_the_results": {"notes": ["Within 1.5 eV of the Fermi level the density of states, per eV and atom and averaged over about 0.1 eV, is highest (1.30) at −0.80 eV. It stays above half of that from −1.68 to +0.13 eV, which reaches beyond those 1.5 eV. Within 1.5 eV of the Fermi level it is lowest (0.48) at +0.70 eV."]}, "run_times": {"this_property": ["Our DFT code, r²SCAN single point with density of states (9 atoms, 360 k-points, 1,800-point k-mesh for the density of states): 23 s on 16 vCPUs (AMD EPYC)."]}}